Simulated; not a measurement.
{"formula": "Co4Ni5", "space_group": "I4/mmm", "property": "orbital make-up of the electronic states", "method": {"name": "r²SCAN, with Löwdin's projections of the states", "program": "our DFT code", "known_error": "In our tests on 61 crystals, our DFT code and VASP agreed within 0.05 eV on a centre and 1 point on a share nine times in ten, but another choice of orbitals often changes a share by 10 to 60% of itself, and typically moves a centre by 0.1 eV, or by 0.3 for an early metal's d and 0.7 for a metal's p."}, "notes": ["Our DFT code projects the states on free atoms' orbitals, made orthogonal by Löwdin's method, and our own script averages over energy, so counts and shares are approximate.", "A shell's centre is the mean energy of the middle 80% of its filled states, over all its element's atoms, and its marks are the means around their 10% and 90% points. Its count includes its share of the bonds, so a formally empty shell has one too.", "Energies are from the Fermi level, and states are counted down to −12 eV. A shell may have gaps between its marks, so its centre is a mean and needn't be a level. Weight in a distant band can pull a mark far out, and the centre too.", "Densities of states are of both spins, and are converged to about 5%, except beside narrow peaks and in dips. Those at the Fermi level are averaged over about 0.1 eV, so beside a steep edge they take in its tail.", "The rest of the states lies in shells that aren't named, such as most elements' outer s, or in no orbital, as between the atoms. Most metals' empty p shells aren't projected on, so their neighbours' counts and shares take in part of that weight.", "The remaining notes are on the crystal's structure and ground state.", "r²SCAN puts the magnetic metals Cr, Fe and Co too low in energy beside many of their compounds, so one that has been made can seem unstable, most of all where that element is among its competing phases.", "r²SCAN can give a metal moments that are too large, or that the real one lacks, and can choose the wrong order."], "structure": {"cell": {"a": 7.414, "c": 3.468}, "sites": [["Co", "8i", 0.3365, 0, 0], ["Ni", "2a", 0, 0, 0], ["Ni", "8h", 0.3325, 0.3325, 0]], "relaxed_in": "r²SCAN", "starting_structure": "a calculated one from the Alexandria database"}, "values": {"filled_shells": {"Co 3d": {"electrons_per_atom": 7.7, "centre_eV": -3.02, "lower_mark_eV": -5.1, "upper_mark_eV": -0.9}, "Ni 3d": {"electrons_per_atom": 8.8, "centre_eV": -2.38, "lower_mark_eV": -4.4, "upper_mark_eV": -0.9}}, "states_at_the_fermi_level_per_eV_per_atom": 0.93, "mean_states_per_eV_per_atom_in_ranges_from_the_fermi_level": {"−1.5 to 0 eV": 1.47, "−0.3 to 0 eV": 0.91, "0 to 0.3 eV": 0.8, "0 to 1.5 eV": 0.94}, "shares_at_the_fermi_level_percent": {"Co 3d": 47, "Ni 3d": 43, "the rest": 10}, "states_at_the_fermi_level_per_eV_per_atom_of_its_element": {"Co 3d": 0.99, "Ni 3d": 0.72}}, "ground_state": {"method": "r²SCAN", "program": "our DFT code", "energy_above_hull_meV_per_atom": 23, "magnetic_order": "ferromagnetic"}, "notes_on_the_results": {"notes": ["Within 1.5 eV of the Fermi level the density of states, per eV and atom and averaged over about 0.1 eV, is highest (3.22) at −1.35 eV. It stays above half of that from −2.73 to −1.12 eV. Within 1.5 eV of the Fermi level it is lowest (0.33) at the upper end of that range."]}, "run_times": {"this_property": ["Our DFT code, r²SCAN single point with density of states (9 atoms, 11×11×11 k-mesh, 21×21×21 k-mesh for the density of states, spin-polarised): 85 s on 16 vCPUs (AMD EPYC)."]}}